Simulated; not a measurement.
{"formula": "Y4CuO7", "space_group": "C2/m", "property": "lattice thermal conductivity", "of": {"temperature_K": 300}, "method": {"name": "harmonic phonons by finite displacements in r²SCAN", "program": "Our DFT code for the forces and phonopy 4.13 for the interpolation, with our own scripts for the force constants and sums", "known_error": "In our tests of r²SCAN, 11 of 136 crystals with a measured structure had an imaginary mode, and in 7 crystals whose lowest mode was at 20i to 73i cm⁻¹, VASP's lay within 9 cm⁻¹ of it."}, "notes": ["Its magnetic state has less symmetry than its space group, as has any distortion that comes with it, which can split modes, and where it makes two kinds of one named point, the softer is listed.", "Wavevectors q are in the reciprocal axes of the conventional cell.", "The remaining notes are on the crystal's structure and ground state.", "r²SCAN can choose the wrong magnetic order, or give one to a crystal that really has none."], "caution": "Some of these results are doubtful; see the notes after them.", "values": {"conductivity_W_per_m_K": null}, "structure": {"cell": {"a": 12.511, "b": 3.842, "c": 8.905, "beta": 133.77}, "sites": [["Y", "4i", 0.2531, 0, 0.8446], ["Y", "4i", 0.4134, 0, 0.6044], ["Cu", "2a", 0, 0, 0], ["O", "2b", 0, 0.5, 0], ["O", "4i", 0.0899, 0, 0.8917], ["O", "4i", 0.2056, 0, 0.5575], ["O", "4i", 0.3664, 0, 0.3026]], "relaxed_in": "r²SCAN", "starting_structure": "a calculated one from the Alexandria database"}, "ground_state": {"method": "r²SCAN", "program": "our DFT code", "energy_above_hull_meV_per_atom": 59, "magnetic_order": "antiferromagnetic"}, "notes_on_the_results": {"notes": ["No conductivity was calculated, since the Boltzmann equation needs every phonon to be real.", "There are imaginary modes at 4 of the 8 wavevectors that were calculated. The lowest calculated mode is 132i cm⁻¹ at q = (1/2, 1/2, 1/2). It has 94% of its kinetic energy on O. O moves furthest. So the crystal would distort at 0 K, unless zero-point motion prevents it. Heat can make such a structure stable, which harmonic phonons can't show.", "The remaining notes are on the crystal's structure and ground state.", "Without a U, the gap in r²SCAN of a compound with moments on an open d shell can be several times too narrow."]}, "run_times": {"this_property": ["Our DFT code, r²SCAN single point, 178 runs (spin-polarised): from 47 s (24 atoms, 128 k-points) to 3.9 min (48 atoms, 64 k-points) on 16 vCPUs (AMD EPYC), summing to 5.6 h.", "Our DFT code, PBEsol+U single point, 3 runs (24 atoms, spin-polarised): from 9 s (36 k-points) to 37 s (144 k-points) on 16 vCPUs (AMD EPYC), summing to 61 s.", "Our DFT code, PBEsol+U single point, 2 runs (24 atoms, 18 k-points, spin-polarised, light settings): 14 to 15 s each on 4 vCPUs (AMD EPYC).", "Our DFT code, PBEsol+U search for the lowest filling of the orbitals, 2 runs (24 atoms, 12 k-points, spin-polarised, light settings): 15 to 16 s each on 4 vCPUs (AMD EPYC).", "Our DFT code, PBEsol+U relaxation (24 atoms, 36 k-points, spin-polarised, 6 steps): 21 s on 16 vCPUs (AMD EPYC).", "Our DFT code, PBEsol+U single point with band energies, 2 runs (24 atoms, 144 k-points, spin-polarised): 39 s (bands at 128 k-points) and 39 s (bands at 76 k-points) on 16 vCPUs (AMD EPYC).", "Our DFT code, PBEsol+U DFPT permittivity and Born charges with their ground state (24 atoms, 48 k-points, 6×6×6 k-mesh for the field's response in a reduced basis, spin-polarised): 7.1 min on 32 vCPUs (AMD EPYC).", "phonopy, phonon spectrum and thermal properties from given force constants (12 atoms): 6 s on 4 vCPUs (AMD EPYC).", "phonopy, phonon density of states from given force constants (12 atoms): 3 s on 4 vCPUs (AMD EPYC).", "Together these used 95 vCPU-hours."]}}